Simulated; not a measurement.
{"formula": "Cu2Fe5(PO4)6", "space_group": "P-1", "property": "magnetic ground state among collinear orders", "method": {"name": "r²SCAN+U (U = 2.5 eV on Fe)", "program": "dft", "known_error": "On oxides and halides with a U in our tests, it told rightly whether a magnet has a net moment or is an antiferromagnet in 158 of 184, missed measured ordered moments by 0.3 μB on average, and gave an order to 10 of 11 that really have none. Its competing phases and elements may have used one too. Put on one zero, their energies agreed within 0.13 meV per atom in nine of ten, but about one magnetic run in fifty ended in another state."}, "notes": ["The moments are spins alone, and a site's is that within a sphere whose radius is about 0.4 of its atom's shortest bond.", "A label such as Fe1 counts that element's sites, in the structure's order."], "caution": "Some of these results are doubtful; see the notes after them.", "values": {"magnetic_order": "antiferromagnetic", "kind_of_order_is_decided_in_this_method": true, "net_moment_μB_per_formula_unit": 0.0, "site_moments_μB": {"Cu": [0.69, -0.69], "Fe1": [3.49, -3.49], "Fe2": [3.97, -3.97], "Fe3": [3.92, -3.92], "O5": [0.08, -0.08], "O6": [0.06, -0.06], "O7": [0.09, -0.09], "O8": [0.07, -0.07], "O10": [0.06, -0.06], "O11": [0.12, -0.12]}, "list_of_orders": [{"order": "the ground state's order (spins opposed in all of the Cu–Fe3 pairs at 3.14 Å, all of the Fe3–Fe3 pairs at 3.15 Å, all of the Cu–Fe2 pairs at 3.22 Å, all of the Fe2–Fe2 pairs at 3.34 Å and all of the Fe1–Fe3 pairs at 3.60 Å)", "energy_meV_per_magnetic_atom": -17.7}, {"order": "spins opposed in none of the Cu–Fe3 pairs at 3.14 Å, none of the Fe3–Fe3 pairs at 3.15 Å, none of the Cu–Fe2 pairs at 3.22 Å, all of the Fe2–Fe2 pairs at 3.34 Å and all of the Fe1–Fe3 pairs at 3.60 Å", "energy_meV_per_magnetic_atom": -16.6}, {"order": "spins opposed in all of the Cu–Fe3 pairs at 3.14 Å, none of the Fe3–Fe3 pairs at 3.15 Å, all of the Cu–Fe2 pairs at 3.22 Å, all of the Fe2–Fe2 pairs at 3.34 Å and none of the Fe1–Fe3 pairs at 3.60 Å", "energy_meV_per_magnetic_atom": -16.1}, {"order": "Cu opposed to Fe (spins opposed in all of the Cu–Fe3 pairs at 3.14 Å, none of the Fe3–Fe3 pairs at 3.15 Å, all of the Cu–Fe2 pairs at 3.22 Å, none of the Fe2–Fe2 pairs at 3.34 Å and none of the Fe1–Fe3 pairs at 3.60 Å)", "energy_meV_per_magnetic_atom": -4.3}, {"order": "parallel spins", "energy_meV_per_magnetic_atom": 0}]}, "structure": {"cell": {"a": 6.272, "b": 7.966, "c": 9.339, "alpha": 105.63, "beta": 107.71, "gamma": 100.96}, "sites": [["Cu", "2i", 0.2561, 0.8056, 0.2671], ["Fe", "1a", 0, 0, 0], ["Fe", "2i", 0.0488, 0.7219, 0.5253], ["Fe", "2i", 0.3851, 0.4522, 0.1182], ["P", "2i", 0.0936, 0.5926, 0.8315], ["P", "2i", 0.2357, 0.1472, 0.7729], ["P", "2i", 0.4004, 0.2284, 0.3727], ["O", "2i", 0.0215, 0.1926, 0.669], ["O", "2i", 0.0679, 0.5501, 0.654], ["O", "2i", 0.1138, 0.7862, 0.9178], ["O", "2i", 0.1229, 0.5357, 0.1629], ["O", "2i", 0.2081, 0.9471, 0.7076], ["O", "2i", 0.2358, 0.1998, 0.946], ["O", "2i", 0.2482, 0.274, 0.4677], ["O", "2i", 0.2798, 0.0371, 0.2393], ["O", "2i", 0.3104, 0.5363, 0.9144], ["O", "2i", 0.3625, 0.759, 0.5062], ["O", "2i", 0.4394, 0.3637, 0.2871], ["O", "2i", 0.4663, 0.2603, 0.7731]], "relaxed_in": "r²SCAN+U (U = 2.5 eV on Fe)", "starting_structure": "a calculated one from the Materials Project"}, "ground_state": {"method": "r²SCAN+U", "program": "dft", "energy_above_hull_meV_per_atom": 0}, "notes_on_the_results": {"notes": ["By their coarse meshes of k-points, the list's energies can be several meV off.", "Spins are opposed in all of the Cu–Fe3 pairs at 3.16 Å and in all of the Fe3–Fe3 pairs at 3.16 Å.", "This is the lowest state found from 77 collinear starts. The list's distances and energies, per Cu or Fe atom, are from rougher runs with fewer k-points, on the structure relaxed from parallel spins. With the two compared states relaxed and with the full k-points, this state lies 18.3 meV per Cu or Fe atom below parallel spins. The list leaves out further states, from −15.9 up.", "The electrons with a U may settle in several states, and this is the lowest that a search found in this cell.", "The crystal has moments on Cu, which has no U, and in our tests on such compounds the gap in r²SCAN+U was typically a third of HSE06's."]}}